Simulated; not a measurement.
{"material": "amorphous Si₀.₈Ti₀.₂O₂ on GaN", "family": "amorphous insulators on GaN and silicon carbide", "design": {"channel": "GaN", "host": "Si", "guest": "Ti", "share": 0.2, "nitrogen": 0}, "what": "one periodic stack of amorphous Si₀.₈Ti₀.₂O₂ and GaN(0001), with two interfaces", "formula": "Ga120Ti8H18N120O89Si32", "method": "Quenched from the melt with the learned potential PET-MAD, and partly relaxed in r²SCAN with the channel's inner planes held. The barriers use this stack's line-up, HSE06 edges for the channel, and dielectric-dependent PBE0 edges for the vibrating glass. The channel is two mirrored halves, whose backs are capped with hydrogen and face each other across a gap.", "check_against_measurements": {"summary": "Barriers for holes were compared with 18 photoemission values from three groups, mostly of simple oxides on GaN. A change of insulator within one group's values was 0.63 eV off, against 1.03 eV for predicting no change, but among the metal oxides alone it was hardly better than predicting no change. Barriers for electrons failed the same check (1.6 eV off, no better than no change), and oxynitrides, the interface's own dipole and the other properties are unchecked.", "properties": {"barrier for holes": {"bar": "missed, with an error in a change of 0.63 eV, where 0.5 was allowed and predicting no change gives 1.03", "least_change_taken_as_resolved": "0.65 eV"}}, "failed": {"barrier for electrons": "an error in a change of 1.63 eV, against a bar of 0.50 and 1.60 for predicting no change"}}, "known_limit": "Against 12 measured cases on GaN and SiC, ten of this method's conduction edges were within about 0.8 eV, as often high as low. MgO's was about 3 eV too low, and that of an oxide of Al and Ti 1.5 eV too high. So a change in the barrier for electrons between insulators was no better than predicting none.", "caveats": ["By our own rule, a cell is partly crystallised if its cations' strongest Bragg peak is over half a perfect crystal's. Glassy ones have 0.15 to 0.4 of it, and some lie between.", "The hybrid's gaps of these glasses can miss those of real films by about 2 eV either way. Silica's is 9.9 eV against a measured 8.9 (Afanas'ev and Stesmans, 2000), and MgO's barriers on GaN are 2.3 eV for holes and 0.1 for electrons, against a measured 1.2 and 2.8 (Supardan and colleagues, 2019)."], "against_photoemission": "This very pair wasn't compared. In the check's SiO₂ on GaN, the barrier for holes is within 0.1 eV of the median of 2 series of measurements (whose values span 1.2 eV). This design may miss by another amount.", "quench_ps": 13.8, "partly_crystallised": false, "strongest_bragg_peak_of_the_cations": 0.18, "barriers_ev": {"electrons": 1.999, "holes": 2.605}, "r2scan_gap_at_one_k_point_ev": 2.033, "largest_force_left_ev_angstrom": 0.132, "structure_from_learned_potential": {"lattice_angstrom": [[9.567, 5.524, 0.0], [-9.567, 5.524, 0.0], [0.0, 0.0, 47.272]], "sites_fractional": [["Ga", 0.0069, 0.5051, 0.591], ["Ga", 0.1717, 0.8412, 0.5961], ["Ga", 0.0047, 0.0068, 0.5928], ["Ga", 0.174, 0.3388, 0.5942], ["Ga", 0.3383, 0.6712, 0.5931], ["Ga", 0.3387, 0.1671, 0.5954], ["Ga", 0.5067, 0.5009, 0.5927], ["Ga", 0.6698, 0.834, 0.5941], ["Ga", 0.5067, 0.0044, 0.5948], ["Ga", 0.6723, 0.3337, 0.5894], ["Ga", 0.8372, 0.6712, 0.5935], ["Ga", 0.8379, 0.1699, 0.5927], ["N", 0.1706, 0.6744, 0.5803], ["N", 0.339, 0.0014, 0.5805], ["N", 0.1747, 0.1729, 0.5804], ["N", 0.3411, 0.5047, 0.5801], ["N", 0.5043, 0.837, 0.5805], ["N", 0.5025, 0.3306, 0.5792], ["N", 0.6709, 0.6695, 0.5793], ["N", 0.835, 0.0024, 0.5801], ["N", 0.6708, 0.1672, 0.5788], ["N", 0.8396, 0.5047, 0.5787], ["N", 0.0036, 0.8379, 0.5809], ["N", 0.0068, 0.3367, 0.5793], ["Ga", 0.1676, 0.6688, 0.5388], ["Ga", 0.3342, 0.0002, 0.5395], ["Ga", 0.1685, 0.1681, 0.5392], ["Ga", 0.3343, 0.5005, 0.5389], ["Ga", 0.5009, 0.8342, 0.5391], ["Ga", 0.499, 0.3321, 0.5384], ["Ga", 0.6672, 0.6672, 0.5386], ["Ga", 0.8332, 0.9999, 0.5388], ["Ga", 0.6666, 0.1657, 0.5381], ["Ga", 0.8344, 0.5013, 0.5379], ["Ga", 0.0009, 0.8338, 0.5393], ["Ga", 0.0011, 0.3333, 0.5384], ["N", 0.0, 0.5, 0.5251], ["N", 0.1667, 0.8333, 0.5251], ["N", 0.0, 0.0, 0.5251], ["N", 0.1667, 0.3333, 0.5251], ["N", 0.3333, 0.6667, 0.5251], ["N", 0.3333, 0.1667, 0.5251], ["N", 0.5, 0.5, 0.5251], ["N", 0.6667, 0.8333, 0.5251], ["N", 0.5, 0.0, 0.5251], ["N", 0.6667, 0.3333, 0.5251], ["N", 0.8333, 0.6667, 0.5251], ["N", 0.8333, 0.1667, 0.5251], ["Ga", 0.0, 0.5, 0.4837], ["Ga", 0.1667, 0.8333, 0.4837], ["Ga", 0.0, 0.0, 0.4837], ["Ga", 0.1667, 0.3333, 0.4837], ["Ga", 0.3333, 0.6667, 0.4837], ["Ga", 0.3333, 0.1667, 0.4837], ["Ga", 0.5, 0.5, 0.4837], ["Ga", 0.6667, 0.8333, 0.4837], ["Ga", 0.5, 0.0, 0.4837], ["Ga", 0.6667, 0.3333, 0.4837], ["Ga", 0.8333, 0.6667, 0.4837], ["Ga", 0.8333, 0.1667, 0.4837], ["N", 0.1667, 0.6667, 0.4701], ["N", 0.3333, 1.0, 0.4701], ["N", 0.1667, 0.1667, 0.4701], ["N", 0.3333, 0.5, 0.4701], ["N", 0.5, 0.8333, 0.4701], ["N", 0.5, 0.3333, 0.4701], ["N", 0.6667, 0.6667, 0.4701], ["N", 0.8333, 1.0, 0.4701], ["N", 0.6667, 0.1667, 0.4701], ["N", 0.8333, 0.5, 0.4701], ["N", 0.0, 0.8333, 0.4701], ["N", 1.0, 0.3333, 0.4701], ["Ga", 0.1667, 0.6667, 0.4287], ["Ga", 0.3333, 1.0, 0.4287], ["Ga", 0.1667, 0.1667, 0.4287], ["Ga", 0.3333, 0.5, 0.4287], ["Ga", 0.5, 0.8333, 0.4287], ["Ga", 0.5, 0.3333, 0.4287], ["Ga", 0.6667, 0.6667, 0.4287], ["Ga", 0.8333, 1.0, 0.4287], ["Ga", 0.6667, 0.1667, 0.4287], ["Ga", 0.8333, 0.5, 0.4287], ["Ga", 0.0, 0.8333, 0.4287], ["Ga", 1.0, 0.3333, 0.4287], ["N", 0.0, 0.5, 0.4152], ["N", 0.1667, 0.8333, 0.4152], ["N", 0.0, 0.0, 0.4152], ["N", 0.1667, 0.3333, 0.4152], ["N", 0.3333, 0.6667, 0.4152], ["N", 0.3333, 0.1667, 0.4152], ["N", 0.5, 0.5, 0.4152], ["N", 0.6667, 0.8333, 0.4152], ["N", 0.5, 0.0, 0.4152], ["N", 0.6667, 0.3333, 0.4152], ["N", 0.8333, 0.6667, 0.4152], ["N", 0.8333, 0.1667, 0.4152], ["Ga", 0.0, 0.5, 0.3738], ["Ga", 0.1667, 0.8333, 0.3738], ["Ga", 0.0, 0.0, 0.3738], ["Ga", 0.1667, 0.3333, 0.3738], ["Ga", 0.3333, 0.6667, 0.3738], ["Ga", 0.3333, 0.1667, 0.3738], ["Ga", 0.5, 0.5, 0.3738], ["Ga", 0.6667, 0.8333, 0.3738], ["Ga", 0.5, 0.0, 0.3738], ["Ga", 0.6667, 0.3333, 0.3738], ["Ga", 0.8333, 0.6667, 0.3738], ["Ga", 0.8333, 0.1667, 0.3738], ["N", 0.1667, 0.6667, 0.3602], ["N", 0.3333, 1.0, 0.3602], ["N", 0.1667, 0.1667, 0.3602], ["N", 0.3333, 0.5, 0.3602], ["N", 0.5, 0.8333, 0.3602], ["N", 0.5, 0.3333, 0.3602], ["N", 0.6667, 0.6667, 0.3602], ["N", 0.8333, 1.0, 0.3602], ["N", 0.6667, 0.1667, 0.3602], ["N", 0.8333, 0.5, 0.3602], ["N", 0.0, 0.8333, 0.3602], ["N", 1.0, 0.3333, 0.3602], ["H", 0.3333, 1.0, 0.3387], ["H", 0.1667, 0.1667, 0.3387], ["H", 0.3333, 0.5, 0.3387], ["H", 0.5, 0.8333, 0.3387], ["H", 0.6667, 0.6667, 0.3387], ["H", 0.6667, 0.1667, 0.3387], ["H", 0.8333, 0.5, 0.3387], ["H", 0.0, 0.8333, 0.3387], ["H", 1.0, 0.3333, 0.3387], ["Ga", 0.9913, 0.5001, 0.9978], ["Ga", 0.1585, 0.8287, 0.9985], ["Ga", 0.0059, 0.0, 0.9999], ["Ga", 0.1554, 0.3299, 0.0028], ["Ga", 0.3234, 0.6649, 0.9984], ["Ga", 0.327, 0.1679, 0.9995], ["Ga", 0.4943, 0.5023, 0.0053], ["Ga", 0.6612, 0.8407, 0.9985], ["Ga", 0.4831, 0.9882, 0.996], ["Ga", 0.6619, 0.3269, 0.9996], ["Ga", 0.8269, 0.6639, 0.003], ["Ga", 0.8278, 0.1635, 0.0061], ["N", 0.159, 0.6633, 0.0135], ["N", 0.3248, 0.001, 0.0124], ["N", 0.1659, 0.1699, 0.0148], ["N", 0.327, 0.4992, 0.0141], ["N", 0.4914, 0.829, 0.0128], ["N", 0.4959, 0.3343, 0.0128], ["N", 0.6602, 0.6719, 0.0131], ["N", 0.8364, 0.9995, 0.0129], ["N", 0.6551, 0.1539, 0.013], ["N", 0.8227, 0.4917, 0.0146], ["N", 0.9958, 0.8318, 0.0147], ["N", 0.9888, 0.3347, 0.0148], ["Ga", 0.1656, 0.6663, 0.0543], ["Ga", 0.332, 0.9994, 0.054], ["Ga", 0.1671, 0.1667, 0.0554], ["Ga", 0.3319, 0.501, 0.0555], ["Ga", 0.4983, 0.8328, 0.054], ["Ga", 0.4995, 0.3323, 0.0551], ["Ga", 0.6671, 0.6688, 0.0553], ["Ga", 0.8344, 0.9985, 0.0551], ["Ga", 0.6633, 0.1643, 0.055], ["Ga", 0.8328, 0.4983, 0.055], ["Ga", 0.0011, 0.8337, 0.0551], ["Ga", 0.9991, 0.3353, 0.0559], ["N", 0.0, 0.5, 0.0685], ["N", 0.1667, 0.8333, 0.0685], ["N", 0.0, 0.0, 0.0685], ["N", 0.1667, 0.3333, 0.0685], ["N", 0.3333, 0.6667, 0.0685], ["N", 0.3333, 0.1667, 0.0685], ["N", 0.5, 0.5, 0.0685], ["N", 0.6667, 0.8333, 0.0685], ["N", 0.5, 0.0, 0.0685], ["N", 0.6667, 0.3333, 0.0685], ["N", 0.8333, 0.6667, 0.0685], ["N", 0.8333, 0.1667, 0.0685], ["Ga", 0.0, 0.5, 0.1099], ["Ga", 0.1667, 0.8333, 0.1099], ["Ga", 0.0, 0.0, 0.1099], ["Ga", 0.1667, 0.3333, 0.1099], ["Ga", 0.3333, 0.6667, 0.1099], ["Ga", 0.3333, 0.1667, 0.1099], ["Ga", 0.5, 0.5, 0.1099], ["Ga", 0.6667, 0.8333, 0.1099], ["Ga", 0.5, 0.0, 0.1099], ["Ga", 0.6667, 0.3333, 0.1099], ["Ga", 0.8333, 0.6667, 0.1099], ["Ga", 0.8333, 0.1667, 0.1099], ["N", 0.1667, 0.6667, 0.1234], ["N", 0.3333, 1.0, 0.1234], ["N", 0.1667, 0.1667, 0.1234], ["N", 0.3333, 0.5, 0.1234], ["N", 0.5, 0.8333, 0.1234], ["N", 0.5, 0.3333, 0.1234], ["N", 0.6667, 0.6667, 0.1234], ["N", 0.8333, 1.0, 0.1234], ["N", 0.6667, 0.1667, 0.1234], ["N", 0.8333, 0.5, 0.1234], ["N", 0.0, 0.8333, 0.1234], ["N", 1.0, 0.3333, 0.1234], ["Ga", 0.1667, 0.6667, 0.1648], ["Ga", 0.3333, 1.0, 0.1648], ["Ga", 0.1667, 0.1667, 0.1648], ["Ga", 0.3333, 0.5, 0.1648], ["Ga", 0.5, 0.8333, 0.1648], ["Ga", 0.5, 0.3333, 0.1648], ["Ga", 0.6667, 0.6667, 0.1648], ["Ga", 0.8333, 1.0, 0.1648], ["Ga", 0.6667, 0.1667, 0.1648], ["Ga", 0.8333, 0.5, 0.1648], ["Ga", 0.0, 0.8333, 0.1648], ["Ga", 1.0, 0.3333, 0.1648], ["N", 0.0, 0.5, 0.1784], ["N", 0.1667, 0.8333, 0.1784], ["N", 0.0, 0.0, 0.1784], ["N", 0.1667, 0.3333, 0.1784], ["N", 0.3333, 0.6667, 0.1784], ["N", 0.3333, 0.1667, 0.1784], ["N", 0.5, 0.5, 0.1784], ["N", 0.6667, 0.8333, 0.1784], ["N", 0.5, 0.0, 0.1784], ["N", 0.6667, 0.3333, 0.1784], ["N", 0.8333, 0.6667, 0.1784], ["N", 0.8333, 0.1667, 0.1784], ["Ga", 0.0, 0.5, 0.2198], ["Ga", 0.1667, 0.8333, 0.2198], ["Ga", 0.0, 0.0, 0.2198], ["Ga", 0.1667, 0.3333, 0.2198], ["Ga", 0.3333, 0.6667, 0.2198], ["Ga", 0.3333, 0.1667, 0.2198], ["Ga", 0.5, 0.5, 0.2198], ["Ga", 0.6667, 0.8333, 0.2198], ["Ga", 0.5, 0.0, 0.2198], ["Ga", 0.6667, 0.3333, 0.2198], ["Ga", 0.8333, 0.6667, 0.2198], ["Ga", 0.8333, 0.1667, 0.2198], ["N", 0.1667, 0.6667, 0.2333], ["N", 0.3333, 1.0, 0.2333], ["N", 0.1667, 0.1667, 0.2333], ["N", 0.3333, 0.5, 0.2333], ["N", 0.5, 0.8333, 0.2333], ["N", 0.5, 0.3333, 0.2333], ["N", 0.6667, 0.6667, 0.2333], ["N", 0.8333, 1.0, 0.2333], ["N", 0.6667, 0.1667, 0.2333], ["N", 0.8333, 0.5, 0.2333], ["N", 0.0, 0.8333, 0.2333], ["N", 1.0, 0.3333, 0.2333], ["H", 0.3333, 1.0, 0.2549], ["H", 0.1667, 0.1667, 0.2549], ["H", 0.3333, 0.5, 0.2549], ["H", 0.5, 0.8333, 0.2549], ["H", 0.6667, 0.6667, 0.2549], ["H", 0.6667, 0.1667, 0.2549], ["H", 0.8333, 0.5, 0.2549], ["H", 0.0, 0.8333, 0.2549], ["H", 1.0, 0.3333, 0.2549], ["Si", 0.6808, 0.4955, 0.6411], ["O", 0.6606, 0.5364, 0.723], ["Ti", 0.278, 0.8391, 0.9311], ["O", 0.149, 0.3912, 0.73], ["O", 0.5543, 0.8782, 0.6746], ["O", 0.1147, 0.4885, 0.8674], ["O", 0.5334, 0.3242, 0.8299], ["O", 0.1085, 0.772, 0.9613], ["O", 0.8386, 0.2578, 0.8565], ["O", 0.8628, 0.414, 0.7984], ["O", 0.607, 0.2491, 0.9644], ["O", 0.0094, 0.0502, 0.6303], ["Si", 0.397, 0.0409, 0.7744], ["O", 0.6167, 0.8286, 0.9041], ["O", 0.8668, 0.3602, 0.6762], ["Si", 0.5019, 0.5231, 0.9291], ["Ti", 0.2221, 0.0804, 0.7269], ["Si", 0.5164, 0.0843, 0.8938], ["O", 0.2378, 0.5653, 0.6882], ["Si", 0.0257, 0.0933, 0.8932], ["O", 0.5486, 0.0333, 0.6323], ["O", 0.4809, 0.5271, 0.8112], ["O", 0.2757, 0.1299, 0.8412], ["O", 0.0804, 0.1246, 0.807], ["O", 0.6581, 0.7683, 0.7356], ["Si", 0.5102, 0.2658, 0.9415], ["O", 0.8419, 0.2093, 0.6306], ["Si", 0.8414, 0.7259, 0.8079], ["O", 0.3781, 0.8912, 0.7671], ["O", 0.3471, 0.1899, 0.9575], ["O", 0.5378, 0.1598, 0.7579], ["O", 0.7313, 0.356, 0.7191], ["Si", 0.5801, 0.4588, 0.8098], ["Si", 0.8043, 0.825, 0.7525], ["O", 0.4888, 0.1058, 0.861], ["O", 0.8654, 0.8759, 0.8193], ["Si", 0.7567, 0.5003, 0.7014], ["O", 0.8347, 0.1078, 0.8088], ["O", 0.8272, 0.6528, 0.9657], ["O", 0.7273, 0.5815, 0.8229], ["Si", 0.5886, 0.6351, 0.7141], ["O", 0.6262, 0.689, 0.6822], ["O", 0.6379, 0.1288, 0.6874], ["O", 0.3403, 0.148, 0.6337], ["Si", 0.169, 0.1866, 0.8362], ["O", 0.2205, 0.9665, 0.9245], ["O", 0.9238, 0.3899, 0.9047], ["Si", 0.1893, 0.4594, 0.8415], ["O", 0.2527, 0.3545, 0.8417], ["O", 0.911, 0.1397, 0.901], ["O", 0.0542, 0.2364, 0.6813], ["Si", 0.0904, 0.5074, 0.9004], ["O", 0.3748, 0.9888, 0.6731], ["Si", 0.3412, 0.7338, 0.7737], ["O", 0.9951, 0.6291, 0.7524], ["O", 0.4799, 0.1869, 0.9122], ["Si", 0.9538, 0.6479, 0.9498], ["O", 0.0029, 0.4887, 0.6322], ["Ti", 0.0212, 0.7489, 0.7239], ["Ti", 0.0088, 0.5899, 0.7886], ["Si", 0.8548, 0.3496, 0.6421], ["O", 0.278, 0.6114, 0.9615], ["O", 0.816, 0.638, 0.6319], ["O", 0.3604, 0.4349, 0.9471], ["O", 0.0542, 0.1382, 0.8607], ["Si", 0.2802, 0.5392, 0.7194], ["O", 0.4258, 0.0688, 0.8078], ["O", 0.4202, 0.9262, 0.9046], ["Si", 0.8787, 0.7906, 0.9062], ["O", 0.9536, 0.5058, 0.9599], ["O", 0.4894, 0.5596, 0.8963], ["O", 0.1631, 0.0357, 0.677], ["O", 0.5821, 0.6662, 0.9474], ["Si", 0.5257, 0.0042, 0.6656], ["O", 0.5744, 0.4295, 0.9344], ["Si", 0.675, 0.8281, 0.9362], ["O", 0.194, 0.6504, 0.7907], ["Ti", 0.5569, 0.3188, 0.7439], ["O", 0.1544, 0.1628, 0.9161], ["O", 0.4696, 0.7435, 0.7934], ["O", 0.7775, 0.7088, 0.7762], ["O", 0.7201, 0.3673, 0.6299], ["O", 0.1894, 0.3829, 0.6324], ["O", 0.9855, 0.7212, 0.8075], ["Si", 0.7774, 0.2496, 0.7011], ["O", 0.2665, 0.0593, 0.7637], ["Si", 0.4317, 0.1581, 0.8352], ["O", 0.3972, 0.2435, 0.724], ["O", 0.155, 0.6659, 0.9116], ["Si", 0.6046, 0.7095, 0.8814], ["O", 0.6804, 0.143, 0.9001], ["O", 0.0837, 0.0208, 0.9651], ["O", 0.6707, 0.816, 0.632], ["Si", 0.0408, 0.243, 0.7153], ["O", 0.0841, 0.1301, 0.7274], ["O", 0.829, 0.9459, 0.677], ["Ti", 0.8831, 0.2849, 0.8197], ["O", 0.8788, 0.2158, 0.7202], ["O", 0.5713, 0.4079, 0.777], ["Si", 0.1926, 0.0796, 0.9396], ["Si", 0.6713, 0.8362, 0.6652], ["O", 0.5736, 0.7333, 0.8489], ["O", 0.9217, 0.8325, 0.7312], ["Si", 0.2631, 0.0097, 0.6533], ["Si", 0.2252, 0.4575, 0.948], ["O", 0.3182, 0.6111, 0.8355], ["O", 0.6632, 0.4508, 0.6738], ["O", 0.1713, 0.8709, 0.6343], ["O", 0.9918, 0.9324, 0.8909], ["O", 0.1114, 0.328, 0.9662], ["Ti", 0.0109, 0.063, 0.6664], ["O", 0.671, 0.917, 0.9627], ["O", 0.5362, 0.4714, 0.6295], ["O", 0.8317, 0.8563, 0.9321], ["O", 0.868, 0.9737, 0.7685], ["O", 0.7509, 0.7084, 0.8838], ["Si", 0.9129, 0.0211, 0.8013], ["Si", 0.8416, 0.2339, 0.8906], ["O", 0.3868, 0.9075, 0.9632], ["O", 0.1771, 0.4445, 0.9159], ["O", 0.9139, 0.6195, 0.6965], ["O", 0.3089, 0.6673, 0.6315], ["O", 0.1888, 0.8992, 0.7198], ["Ti", 0.187, 0.521, 0.6503], ["Si", 0.4677, 0.6582, 0.8218], ["O", 0.9302, 0.6856, 0.9173], ["O", 0.3148, 0.6573, 0.7433], ["O", 0.0691, 0.3877, 0.8174], ["O", 0.4244, 0.5322, 0.7185]]}, "structure_after_r2scan": {"lattice_angstrom": [[9.567, 5.524, 0.0], [-9.567, 5.524, 0.0], [0.0, 0.0, 47.272]], "sites_fractional": [["Ga", 0.008, 0.5045, 0.5913], ["Ga", 0.1731, 0.8407, 0.596], ["Ga", 0.0059, 0.0064, 0.5931], ["Ga", 0.1756, 0.3387, 0.5941], ["Ga", 0.3393, 0.6704, 0.5931], ["Ga", 0.34, 0.1662, 0.5953], ["Ga", 0.5089, 0.5, 0.593], ["Ga", 0.6712, 0.833, 0.5946], ["Ga", 0.5083, 0.0036, 0.5948], ["Ga", 0.6734, 0.3332, 0.5895], ["Ga", 0.8385, 0.6704, 0.5937], ["Ga", 0.8393, 0.1695, 0.5926], ["N", 0.1717, 0.6736, 0.5804], ["N", 0.3406, 0.0007, 0.5805], ["N", 0.1759, 0.1723, 0.5805], ["N", 0.3434, 0.5046, 0.5802], ["N", 0.5061, 0.8361, 0.5807], ["N", 0.5039, 0.3299, 0.5792], ["N", 0.6725, 0.6691, 0.5795], ["N", 0.8363, 0.0017, 0.5804], ["N", 0.6722, 0.1672, 0.5789], ["N", 0.8408, 0.5041, 0.5788], ["N", 0.0049, 0.8377, 0.5811], ["N", 0.0083, 0.3368, 0.5793], ["Ga", 0.1676, 0.6687, 0.5389], ["Ga", 0.3344, 0.0001, 0.5394], ["Ga", 0.1686, 0.168, 0.5392], ["Ga", 0.3347, 0.5005, 0.5389], ["Ga", 0.5012, 0.8341, 0.5393], ["Ga", 0.4992, 0.3321, 0.5384], ["Ga", 0.6674, 0.6672, 0.5387], ["Ga", 0.8333, 0.9998, 0.539], ["Ga", 0.6667, 0.1657, 0.5381], ["Ga", 0.8347, 0.5014, 0.5379], ["Ga", 0.0009, 0.8338, 0.5393], ["Ga", 0.0013, 0.3335, 0.5384], ["N", 0.0, 0.5, 0.5251], ["N", 0.1667, 0.8333, 0.5251], ["N", 0.0, 0.0, 0.5251], ["N", 0.1667, 0.3333, 0.5251], ["N", 0.3333, 0.6667, 0.5251], ["N", 0.3333, 0.1667, 0.5251], ["N", 0.5, 0.5, 0.5251], ["N", 0.6667, 0.8333, 0.5251], ["N", 0.5, 0.0, 0.5251], ["N", 0.6667, 0.3333, 0.5251], ["N", 0.8333, 0.6667, 0.5251], ["N", 0.8333, 0.1667, 0.5251], ["Ga", 0.0, 0.5, 0.4837], ["Ga", 0.1667, 0.8333, 0.4837], ["Ga", 0.0, 0.0, 0.4837], ["Ga", 0.1667, 0.3333, 0.4837], ["Ga", 0.3333, 0.6667, 0.4837], ["Ga", 0.3333, 0.1667, 0.4837], ["Ga", 0.5, 0.5, 0.4837], ["Ga", 0.6667, 0.8333, 0.4837], ["Ga", 0.5, 0.0, 0.4837], ["Ga", 0.6667, 0.3333, 0.4837], ["Ga", 0.8333, 0.6667, 0.4837], ["Ga", 0.8333, 0.1667, 0.4837], ["N", 0.1667, 0.6667, 0.4701], ["N", 0.3333, 1.0, 0.4701], ["N", 0.1667, 0.1667, 0.4701], ["N", 0.3333, 0.5, 0.4701], ["N", 0.5, 0.8333, 0.4701], ["N", 0.5, 0.3333, 0.4701], ["N", 0.6667, 0.6667, 0.4701], ["N", 0.8333, 1.0, 0.4701], ["N", 0.6667, 0.1667, 0.4701], ["N", 0.8333, 0.5, 0.4701], ["N", 0.0, 0.8333, 0.4701], ["N", 1.0, 0.3333, 0.4701], ["Ga", 0.1667, 0.6667, 0.4287], ["Ga", 0.3333, 1.0, 0.4287], ["Ga", 0.1667, 0.1667, 0.4287], ["Ga", 0.3333, 0.5, 0.4287], ["Ga", 0.5, 0.8333, 0.4287], ["Ga", 0.5, 0.3333, 0.4287], ["Ga", 0.6667, 0.6667, 0.4287], ["Ga", 0.8333, 1.0, 0.4287], ["Ga", 0.6667, 0.1667, 0.4287], ["Ga", 0.8333, 0.5, 0.4287], ["Ga", 0.0, 0.8333, 0.4287], ["Ga", 1.0, 0.3333, 0.4287], ["N", 0.0, 0.5, 0.4152], ["N", 0.1667, 0.8333, 0.4152], ["N", 0.0, 0.0, 0.4152], ["N", 0.1667, 0.3333, 0.4152], ["N", 0.3333, 0.6667, 0.4152], ["N", 0.3333, 0.1667, 0.4152], ["N", 0.5, 0.5, 0.4152], ["N", 0.6667, 0.8333, 0.4152], ["N", 0.5, 0.0, 0.4152], ["N", 0.6667, 0.3333, 0.4152], ["N", 0.8333, 0.6667, 0.4152], ["N", 0.8333, 0.1667, 0.4152], ["Ga", 0.0, 0.5, 0.3738], ["Ga", 0.1667, 0.8333, 0.3738], ["Ga", 0.0, 0.0, 0.3738], ["Ga", 0.1667, 0.3333, 0.3738], ["Ga", 0.3333, 0.6667, 0.3738], ["Ga", 0.3333, 0.1667, 0.3738], ["Ga", 0.5, 0.5, 0.3738], ["Ga", 0.6667, 0.8333, 0.3738], ["Ga", 0.5, 0.0, 0.3738], ["Ga", 0.6667, 0.3333, 0.3738], ["Ga", 0.8333, 0.6667, 0.3738], ["Ga", 0.8333, 0.1667, 0.3738], ["N", 0.1667, 0.6667, 0.3602], ["N", 0.3333, 1.0, 0.3602], ["N", 0.1667, 0.1667, 0.3602], ["N", 0.3333, 0.5, 0.3602], ["N", 0.5, 0.8333, 0.3602], ["N", 0.5, 0.3333, 0.3602], ["N", 0.6667, 0.6667, 0.3602], ["N", 0.8333, 1.0, 0.3602], ["N", 0.6667, 0.1667, 0.3602], ["N", 0.8333, 0.5, 0.3602], ["N", 0.0, 0.8333, 0.3602], ["N", 1.0, 0.3333, 0.3602], ["H", 0.3333, 1.0, 0.3387], ["H", 0.1667, 0.1667, 0.3387], ["H", 0.3333, 0.5, 0.3387], ["H", 0.5, 0.8333, 0.3387], ["H", 0.6667, 0.6667, 0.3387], ["H", 0.6667, 0.1667, 0.3387], ["H", 0.8333, 0.5, 0.3387], ["H", 0.0, 0.8333, 0.3387], ["H", 1.0, 0.3333, 0.3387], ["Ga", 0.9906, 0.4982, 0.998], ["Ga", 0.1558, 0.8262, 0.9981], ["Ga", 0.0054, 0.9981, 0.0003], ["Ga", 0.1546, 0.3284, 0.0033], ["Ga", 0.3223, 0.6637, 0.9983], ["Ga", 0.3259, 0.1658, 0.9993], ["Ga", 0.4922, 0.5009, 0.0039], ["Ga", 0.6616, 0.8394, 0.9985], ["Ga", 0.4814, 0.9854, 0.9958], ["Ga", 0.661, 0.3252, 0.9992], ["Ga", 0.8253, 0.6609, 0.0025], ["Ga", 0.8274, 0.1623, 0.0052], ["N", 0.1583, 0.6622, 0.0136], ["N", 0.3234, 0.9986, 0.0121], ["N", 0.1655, 0.1682, 0.0149], ["N", 0.3261, 0.4983, 0.0142], ["N", 0.4917, 0.8278, 0.0127], ["N", 0.4949, 0.3332, 0.0124], ["N", 0.6592, 0.6698, 0.0129], ["N", 0.8363, 0.9989, 0.013], ["N", 0.6546, 0.1526, 0.0126], ["N", 0.8219, 0.4898, 0.0145], ["N", 0.9935, 0.8285, 0.0147], ["N", 0.9882, 0.3332, 0.0149], ["Ga", 0.1654, 0.6663, 0.0543], ["Ga", 0.3316, 0.999, 0.0538], ["Ga", 0.1672, 0.1666, 0.0555], ["Ga", 0.3322, 0.501, 0.0554], ["Ga", 0.4982, 0.8327, 0.054], ["Ga", 0.4994, 0.3326, 0.0548], ["Ga", 0.6667, 0.6682, 0.055], ["Ga", 0.8344, 0.9987, 0.0551], ["Ga", 0.6633, 0.1642, 0.0547], ["Ga", 0.8326, 0.4981, 0.0549], ["Ga", 0.0006, 0.833, 0.0551], ["Ga", 0.9987, 0.3351, 0.0558], ["N", 0.0, 0.5, 0.0685], ["N", 0.1667, 0.8333, 0.0685], ["N", 0.0, 0.0, 0.0685], ["N", 0.1667, 0.3333, 0.0685], ["N", 0.3333, 0.6667, 0.0685], ["N", 0.3333, 0.1667, 0.0685], ["N", 0.5, 0.5, 0.0685], ["N", 0.6667, 0.8333, 0.0685], ["N", 0.5, 0.0, 0.0685], ["N", 0.6667, 0.3333, 0.0685], ["N", 0.8333, 0.6667, 0.0685], ["N", 0.8333, 0.1667, 0.0685], ["Ga", 0.0, 0.5, 0.1099], ["Ga", 0.1667, 0.8333, 0.1099], ["Ga", 0.0, 0.0, 0.1099], ["Ga", 0.1667, 0.3333, 0.1099], ["Ga", 0.3333, 0.6667, 0.1099], ["Ga", 0.3333, 0.1667, 0.1099], ["Ga", 0.5, 0.5, 0.1099], ["Ga", 0.6667, 0.8333, 0.1099], ["Ga", 0.5, 0.0, 0.1099], ["Ga", 0.6667, 0.3333, 0.1099], ["Ga", 0.8333, 0.6667, 0.1099], ["Ga", 0.8333, 0.1667, 0.1099], ["N", 0.1667, 0.6667, 0.1234], ["N", 0.3333, 1.0, 0.1234], ["N", 0.1667, 0.1667, 0.1234], ["N", 0.3333, 0.5, 0.1234], ["N", 0.5, 0.8333, 0.1234], ["N", 0.5, 0.3333, 0.1234], ["N", 0.6667, 0.6667, 0.1234], ["N", 0.8333, 1.0, 0.1234], ["N", 0.6667, 0.1667, 0.1234], ["N", 0.8333, 0.5, 0.1234], ["N", 0.0, 0.8333, 0.1234], ["N", 1.0, 0.3333, 0.1234], ["Ga", 0.1667, 0.6667, 0.1648], ["Ga", 0.3333, 1.0, 0.1648], ["Ga", 0.1667, 0.1667, 0.1648], ["Ga", 0.3333, 0.5, 0.1648], ["Ga", 0.5, 0.8333, 0.1648], ["Ga", 0.5, 0.3333, 0.1648], ["Ga", 0.6667, 0.6667, 0.1648], ["Ga", 0.8333, 1.0, 0.1648], ["Ga", 0.6667, 0.1667, 0.1648], ["Ga", 0.8333, 0.5, 0.1648], ["Ga", 0.0, 0.8333, 0.1648], ["Ga", 1.0, 0.3333, 0.1648], ["N", 0.0, 0.5, 0.1784], ["N", 0.1667, 0.8333, 0.1784], ["N", 0.0, 0.0, 0.1784], ["N", 0.1667, 0.3333, 0.1784], ["N", 0.3333, 0.6667, 0.1784], ["N", 0.3333, 0.1667, 0.1784], ["N", 0.5, 0.5, 0.1784], ["N", 0.6667, 0.8333, 0.1784], ["N", 0.5, 0.0, 0.1784], ["N", 0.6667, 0.3333, 0.1784], ["N", 0.8333, 0.6667, 0.1784], ["N", 0.8333, 0.1667, 0.1784], ["Ga", 0.0, 0.5, 0.2198], ["Ga", 0.1667, 0.8333, 0.2198], ["Ga", 0.0, 0.0, 0.2198], ["Ga", 0.1667, 0.3333, 0.2198], ["Ga", 0.3333, 0.6667, 0.2198], ["Ga", 0.3333, 0.1667, 0.2198], ["Ga", 0.5, 0.5, 0.2198], ["Ga", 0.6667, 0.8333, 0.2198], ["Ga", 0.5, 0.0, 0.2198], ["Ga", 0.6667, 0.3333, 0.2198], ["Ga", 0.8333, 0.6667, 0.2198], ["Ga", 0.8333, 0.1667, 0.2198], ["N", 0.1667, 0.6667, 0.2333], ["N", 0.3333, 1.0, 0.2333], ["N", 0.1667, 0.1667, 0.2333], ["N", 0.3333, 0.5, 0.2333], ["N", 0.5, 0.8333, 0.2333], ["N", 0.5, 0.3333, 0.2333], ["N", 0.6667, 0.6667, 0.2333], ["N", 0.8333, 1.0, 0.2333], ["N", 0.6667, 0.1667, 0.2333], ["N", 0.8333, 0.5, 0.2333], ["N", 0.0, 0.8333, 0.2333], ["N", 1.0, 0.3333, 0.2333], ["H", 0.3333, 1.0, 0.2549], ["H", 0.1667, 0.1667, 0.2549], ["H", 0.3333, 0.5, 0.2549], ["H", 0.5, 0.8333, 0.2549], ["H", 0.6667, 0.6667, 0.2549], ["H", 0.6667, 0.1667, 0.2549], ["H", 0.8333, 0.5, 0.2549], ["H", 0.0, 0.8333, 0.2549], ["H", 1.0, 0.3333, 0.2549], ["Si", 0.6873, 0.494, 0.6415], ["O", 0.6622, 0.5291, 0.7234], ["Ti", 0.2758, 0.8284, 0.931], ["O", 0.1536, 0.385, 0.7304], ["O", 0.5585, 0.8732, 0.6746], ["O", 0.1147, 0.4718, 0.8682], ["O", 0.5191, 0.3143, 0.8304], ["O", 0.1052, 0.7619, 0.9612], ["O", 0.8372, 0.2464, 0.8575], ["O", 0.855, 0.3956, 0.7985], ["O", 0.6071, 0.2495, 0.9638], ["O", 0.0164, 0.0488, 0.6309], ["Si", 0.391, 0.0323, 0.7745], ["O", 0.6202, 0.8257, 0.9043], ["O", 0.8705, 0.3562, 0.6765], ["Si", 0.4996, 0.5184, 0.9295], ["Ti", 0.2219, 0.071, 0.7253], ["Si", 0.5132, 0.0732, 0.8939], ["O", 0.2409, 0.562, 0.6889], ["Si", 0.0198, 0.0805, 0.8938], ["O", 0.554, 0.0277, 0.6321], ["O", 0.4808, 0.5251, 0.8102], ["O", 0.2697, 0.1145, 0.8442], ["O", 0.0798, 0.1091, 0.8084], ["O", 0.6616, 0.76, 0.7372], ["Si", 0.507, 0.259, 0.9408], ["O", 0.8464, 0.2071, 0.6306], ["Si", 0.8411, 0.7108, 0.809], ["O", 0.3691, 0.8812, 0.7675], ["O", 0.3452, 0.1832, 0.9569], ["O", 0.5341, 0.1486, 0.7581], ["O", 0.7305, 0.3471, 0.7193], ["Si", 0.5726, 0.4485, 0.8099], ["Si", 0.8093, 0.8153, 0.7536], ["O", 0.4911, 0.0979, 0.8609], ["O", 0.8632, 0.8606, 0.8203], ["Si", 0.7593, 0.4941, 0.7022], ["O", 0.8348, 0.0944, 0.81], ["O", 0.8234, 0.6417, 0.9652], ["O", 0.7215, 0.5669, 0.8231], ["Si", 0.5931, 0.6303, 0.7149], ["O", 0.6357, 0.6882, 0.6832], ["O", 0.6429, 0.1243, 0.687], ["O", 0.3449, 0.146, 0.6335], ["Si", 0.1673, 0.1748, 0.8375], ["O", 0.2165, 0.9544, 0.9244], ["O", 0.9247, 0.3766, 0.9056], ["Si", 0.188, 0.4473, 0.8415], ["O", 0.2531, 0.3439, 0.84], ["O", 0.902, 0.1221, 0.9019], ["O", 0.0584, 0.2368, 0.6809], ["Si", 0.0908, 0.4941, 0.901], ["O", 0.3805, 0.9863, 0.6727], ["Si", 0.3399, 0.7267, 0.7745], ["O", 0.9967, 0.6195, 0.7545], ["O", 0.4743, 0.1738, 0.9121], ["Si", 0.9513, 0.6377, 0.9496], ["O", 0.0072, 0.4863, 0.6324], ["Ti", 0.0247, 0.7394, 0.7256], ["Ti", 0.0075, 0.5729, 0.7904], ["Si", 0.8598, 0.347, 0.6424], ["O", 0.2739, 0.606, 0.9617], ["O", 0.8222, 0.6365, 0.6321], ["O", 0.3649, 0.4351, 0.95], ["O", 0.055, 0.1387, 0.8621], ["Si", 0.284, 0.5343, 0.7198], ["O", 0.4167, 0.0616, 0.8079], ["O", 0.4154, 0.9137, 0.9039], ["Si", 0.8761, 0.7792, 0.9058], ["O", 0.9512, 0.4961, 0.96], ["O", 0.4802, 0.556, 0.8971], ["O", 0.1721, 0.0362, 0.6774], ["O", 0.5861, 0.6621, 0.9472], ["Si", 0.5304, 0.9994, 0.6654], ["O", 0.5678, 0.4201, 0.9318], ["Si", 0.6792, 0.8243, 0.9361], ["O", 0.1939, 0.6373, 0.7913], ["Ti", 0.5543, 0.3079, 0.7441], ["O", 0.1474, 0.1476, 0.9168], ["O", 0.4695, 0.7432, 0.7946], ["O", 0.7869, 0.6982, 0.7766], ["O", 0.7255, 0.3653, 0.6302], ["O", 0.1925, 0.3813, 0.6322], ["O", 0.9829, 0.7016, 0.81], ["Si", 0.7805, 0.2445, 0.7013], ["O", 0.2628, 0.0515, 0.7627], ["Si", 0.4257, 0.1476, 0.8361], ["O", 0.3985, 0.2336, 0.723], ["O", 0.1531, 0.6532, 0.9117], ["Si", 0.6008, 0.7023, 0.882], ["O", 0.6766, 0.1333, 0.901], ["O", 0.0866, 0.0092, 0.9662], ["O", 0.6768, 0.8115, 0.6324], ["Si", 0.0445, 0.2392, 0.7151], ["O", 0.0834, 0.1213, 0.7257], ["O", 0.8347, 0.9461, 0.6772], ["Ti", 0.8787, 0.2713, 0.8204], ["O", 0.8827, 0.2119, 0.7203], ["O", 0.5648, 0.3962, 0.7772], ["Si", 0.1906, 0.0677, 0.94], ["Si", 0.6774, 0.8332, 0.6656], ["O", 0.5721, 0.7265, 0.8495], ["O", 0.9248, 0.8247, 0.7313], ["Si", 0.2689, 0.0083, 0.6532], ["Si", 0.2251, 0.4516, 0.949], ["O", 0.3162, 0.6002, 0.8361], ["O", 0.67, 0.4501, 0.6741], ["O", 0.1754, 0.87, 0.6342], ["O", 0.9847, 0.9198, 0.8894], ["O", 0.1104, 0.3199, 0.9664], ["Ti", 0.0173, 0.0623, 0.667], ["O", 0.6759, 0.9144, 0.9624], ["O", 0.5433, 0.47, 0.6295], ["O", 0.8348, 0.8492, 0.9319], ["O", 0.8726, 0.9633, 0.7696], ["O", 0.7431, 0.6933, 0.8847], ["Si", 0.9125, 0.0073, 0.8027], ["Si", 0.8381, 0.2211, 0.8915], ["O", 0.3863, 0.9006, 0.9629], ["O", 0.1811, 0.4353, 0.9167], ["O", 0.9183, 0.6106, 0.6982], ["O", 0.3106, 0.6651, 0.6316], ["O", 0.1897, 0.8892, 0.719], ["Ti", 0.1914, 0.5187, 0.6506], ["Si", 0.4663, 0.6531, 0.8223], ["O", 0.9293, 0.6758, 0.917], ["O", 0.3188, 0.6513, 0.744], ["O", 0.0654, 0.381, 0.8177], ["O", 0.4284, 0.528, 0.7183]]}, "definitions": "The barrier for holes is the channel's valence edge less the insulator's, and that for electrons is the insulator's conduction edge less the channel's. By our own rule, the glass's valence edge passes over one filled level for every 20 anions, which in oxides usually puts it 0.2 to 0.7 eV under the highest, and with nitrogen can put it further. Its conduction edge passes over up to as many empty levels that are spread over fewer than ten atoms.", "run_times": ["r²SCAN and HSE06 on the channel's crystal (4 atoms): 11 s on 16 vCPUs (Intel Xeon).", "melt, quench and vibrations of the glass with PET-MAD, 6 runs (120 atoms): 1,881 to 2,859 s each on 4 vCPUs (AMD EPYC).", "r²SCAN relaxation of the glass in the DFT code, 6 runs (120 atoms): 203 to 392 s each on 16 vCPUs (AMD EPYC).", "levels of the glass in the DFT code, once with HSE06 and twice with dielectric-dependent PBE0, 6 runs (120 atoms): 291 to 526 s each on 16 vCPUs (AMD EPYC, Intel Xeon).", "melt and quench of the insulator on the channel with PET-MAD, 10 runs (297 atoms): 1,023 to 2,937 s each on 16 vCPUs (AMD EPYC, Intel Xeon).", "r²SCAN relaxation of the stack in the DFT code, 10 runs (387 atoms): 346 to 816 s each on 16 vCPUs (AMD EPYC, Intel Xeon)."]}